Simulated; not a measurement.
{"formula": "Mo2CoPt", "space_group": "Pmm2", "property": "magnetic ground state among collinear orders", "method": {"name": "r²SCAN", "program": "dft", "known_error": "On metals of V to Ni other than oxides and halides in our tests, it told rightly whether a magnet has a net moment or is an antiferromagnet in 82 of 96, made strong magnets' net moments 14% too large on average, and gave moments to 13 of 22 that have no magnetic order. Its competing phases and elements may have used any of our builds. Put on one zero, their energies agreed within 0.13 meV per atom in nine of ten, but about one magnetic run in fifty ended in another state."}, "notes": ["The moments are spins alone, and a site's is that within a sphere whose radius is about 0.4 of its atom's shortest bond.", "The values with spin–orbit coupling rest on a further run, with no atom moved and the spins started along c. All the others leave it out.", "r²SCAN puts the magnetic metals Cr, Fe and Co too low in energy beside many of their compounds, so one that has been made can seem unstable, most of all where that element is among its competing phases.", "Plain r²SCAN's moments in the antiferromagnetic metals that we tested were about right where the measured ones are large, but 1 to 2 μB too high where those are about 2 μB or less. Plain r²SCAN also gives moments, small or large, to many metals that have no magnetic order."], "caution": "Some of these results are doubtful; see the notes after them.", "values": {"magnetic_order": "antiferromagnetic", "kind_of_order_is_decided_in_this_method": true, "net_moment_μB_per_formula_unit": 0.0, "site_moments_μB": {"Co": [1.51, -1.51]}, "with_spin_orbit": {"sizes_of_spin_moments_μB": {"Co": 1.5}}, "without_it_on_the_same_k_points": {"sizes_of_spin_moments_μB": {"Co": 1.5}}, "list_of_orders": [{"order": "the ground state's order (spins opposed in all of the Co–Co pairs at 2.71 Å, none at 4.39 Å and all at 4.78 Å)", "energy_meV_per_magnetic_atom": -130}, {"order": "spins opposed in all of the Co–Co pairs at 2.71 Å, none at 4.39 Å and none at 4.78 Å", "energy_meV_per_magnetic_atom": -123}, {"order": "spins opposed in half of the Co–Co pairs at 2.71 Å, none at 4.39 Å and all at 4.78 Å", "energy_meV_per_magnetic_atom": -81}, {"order": "spins opposed in none of the Co–Co pairs at 2.71 Å, all at 4.39 Å and none at 4.78 Å", "energy_meV_per_magnetic_atom": -57}, {"order": "parallel spins", "energy_meV_per_magnetic_atom": 0}]}, "structure": {"cell": {"a": 2.707, "b": 4.383, "c": 4.798}, "sites": [["Mo", "1a", 0, 0, 0], ["Mo", "1b", 0, 0.5, 0.3343], ["Co", "1c", 0.5, 0, 0.483], ["Pt", "1d", 0.5, 0.5, 0.821]], "relaxed_in": "r²SCAN", "starting_structure": "a calculated one from the Alexandria database"}, "ground_state": {"method": "r²SCAN", "program": "dft", "energy_above_hull_meV_per_atom": 81}, "notes_on_the_results": {"notes": ["By their coarse meshes of k-points, the list's energies can be several meV off.", "Spins are opposed in all of the Co–Co pairs at 2.71 Å. The spins form alternating (101) layers, 2.4 Å apart.", "This is the lowest state found from ten collinear starts. The list's distances and energies, per Co, are from rougher runs with fewer k-points, on the structure relaxed from parallel spins. With the two compared states relaxed and with the full k-points, this state lies 132 meV per Co below parallel spins. The list leaves out further states, from −54 up."]}}